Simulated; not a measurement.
{"formula": "Th2C2S", "space_group": "C2/c", "property": "band gap", "method": {"name": "HSE06, without phonons or spin–orbit coupling, but for the values that name the coupling", "program": "dft", "known_error": "In our tests HSE06 closed several narrow gaps, of up to 0.3 eV, and an optical one of 0.75 eV. A zero can also be false where the real crystal has a lower symmetry."}, "notes": ["The calculation keeps the crystal's symmetry, so it could miss a gap that needs orbitals or charges to order, or atoms to pair."], "structure": {"cell": {"a": 13.903, "b": 4.188, "c": 6.71, "beta": 101.93}, "sites": [["Th", "8f", 0.1417, 0.2076, 0.1465], ["C", "8f", 0.2195, 0.3662, 0.5279], ["S", "4e", 0, 0.71, 0.25]], "relaxed_in": "r²SCAN", "starting_structure": "a calculated one from the Alexandria database"}, "values": {"band_gap_eV": 0.0, "band_gap_with_spin_orbit_eV": 0.0}, "ground_state": {"method": "r²SCAN", "program": "dft", "energy_above_hull_meV_per_atom": 0, "band_gap_eV": 0.0, "band_gap_with_spin_orbit_eV": 0.0, "magnetic_order": "none"}, "notes_on_the_results": {"notes": ["When HSE06 is made self-consistent with spin–orbit coupling, there is still no gap."]}, "run_times": {"this_property": ["HSE06 single point with band energies (10 atoms, 80 k-points, bands at 10 k-points): 16 s on 16 vCPUs (Intel Xeon 6975P-C).", "r²SCAN+SOC single point with band energies (10 atoms, 144 k-points, with a search for the band edges over many further k-points): 21 s on 16 vCPUs (Intel Xeon).", "HSE06+SOC single point with band energies (10 atoms, 80 k-points, bands at 3 k-points): 3.1 min on 16 vCPUs (Intel Xeon).", "Together these used 60 vCPU-minutes."]}}